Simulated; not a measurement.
{"formula": "CaFe5As3", "space_group": "P2_1/m", "property": "magnetic ground state among collinear orders", "method": {"name": "r²SCAN", "program": "dft", "known_error": "On metals of V to Ni other than oxides and halides in our tests, it told rightly whether a magnet has a net moment or is an antiferromagnet in 82 of 96, made strong magnets' net moments 14% too large on average, and gave moments to 13 of 22 that have no magnetic order. Its competing phases and elements may have used one too. Put on one zero, their energies agreed within 0.13 meV per atom in nine of ten, but about one magnetic run in fifty ended in another state."}, "notes": ["The moments are spins alone, and a site's is that within a sphere whose radius is about 0.4 of its atom's shortest bond.", "A label such as Fe1 counts that element's sites, in the structure's order.", "The polarisation is averaged over about 0.1 eV.", "Moments that are too large can reverse the polarisation's sign, as they do in iron.", "r²SCAN puts the magnetic metals Cr, Fe and Co too low in energy beside many of their compounds, so one that has been made can seem unstable, most of all where that element is among its competing phases.", "In our tests r²SCAN made most magnetic metals' net moments too large, a few by over half. A weak moment can be several times too large, and even a large one may not be real."], "caution": "Some of these results are doubtful; see the notes after them.", "structure": {"cell": {"a": 7.256, "b": 3.757, "c": 10.166, "beta": 100.2}, "sites": [["Ca", "2e", 0.1909, 0.25, 0.2745], ["Fe", "2e", 0.1015, 0.25, 0.5979], ["Fe", "2e", 0.3805, 0.25, 0.0063], ["Fe", "2e", 0.4499, 0.25, 0.5912], ["Fe", "2e", 0.6876, 0.25, 0.2468], ["Fe", "2e", 0.8709, 0.25, 0.9958], ["As", "2e", 0.1007, 0.25, 0.8397], ["As", "2e", 0.568, 0.25, 0.832], ["As", "2e", 0.7542, 0.25, 0.5041]], "relaxed_in": "r²SCAN", "starting_structure": "a measured one from the Crystallography Open Database"}, "values": {"magnetic_order": "ferrimagnetic", "kind_of_order_is_decided_in_this_method": true, "net_moment_μB_per_formula_unit": 3.62, "magnetisation_T": 0.31, "site_moments_μB": {"Fe1": 2.87, "Fe2": -2.62, "Fe3": 2.87, "Fe4": 3.15, "Fe5": -2.72, "As1": 0.04, "As2": 0.04}, "spin_polarisation_at_fermi_level_percent": 15, "list_of_orders": [{"order": "the ground state's order (spins opposed in none of the Fe1–Fe3 pairs at 2.54 Å, none of the Fe2–Fe5 pairs at 2.62 Å, none of the Fe5–Fe5 pairs at 2.64 Å, none of the Fe3–Fe3 pairs at 2.82 Å and all of the Fe2–Fe4 pairs at 3.00 Å)", "energy_meV_per_magnetic_atom": -74}, {"order": "spins opposed in none of the Fe1–Fe3 pairs at 2.54 Å, none of the Fe2–Fe5 pairs at 2.62 Å, none of the Fe5–Fe5 pairs at 2.64 Å, all of the Fe3–Fe3 pairs at 2.82 Å and all of the Fe2–Fe4 pairs at 3.00 Å", "energy_meV_per_magnetic_atom": -36}, {"order": "spins opposed in none of the Fe1–Fe3 pairs at 2.54 Å, none of the Fe2–Fe5 pairs at 2.62 Å, all of the Fe5–Fe5 pairs at 2.64 Å, all of the Fe3–Fe3 pairs at 2.82 Å and all of the Fe2–Fe4 pairs at 3.00 Å", "energy_meV_per_magnetic_atom": -8.0}, {"order": "parallel spins", "energy_meV_per_magnetic_atom": 0}, {"order": "spins opposed in all of the Fe1–Fe3 pairs at 2.54 Å, none of the Fe2–Fe5 pairs at 2.62 Å, none of the Fe5–Fe5 pairs at 2.64 Å, none of the Fe3–Fe3 pairs at 2.82 Å and none of the Fe2–Fe4 pairs at 3.00 Å", "energy_meV_per_magnetic_atom": 23}]}, "ground_state": {"method": "r²SCAN", "program": "dft", "energy_above_hull_meV_per_atom": 41}, "notes_on_the_results": {"notes": ["By their coarse meshes of k-points, the list's energies can be several meV off.", "Spins are parallel out to 2.94 Å, and opposed in all of the Fe2–Fe4 pairs at 3.00 Å and in all of the Fe4–Fe5 pairs at 3.08 Å.", "This is the lowest state found from 59 collinear starts. The list's distances and energies, per Fe, are from rougher runs with fewer k-points, on one structure close to the final one. With the two compared states relaxed and with the full k-points, this state lies 56 meV per Fe below parallel spins. The list leaves out further states, from +9.7 up."]}}